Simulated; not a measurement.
{"formula": "Sc3AsSe2", "space_group": "Immm", "property": "phonon spectrum", "method": {"name": "harmonic phonons by finite displacements in r²SCAN", "program": "The DFT code for the forces and phonopy 4.13 for the interpolation, with our own scripts for the force constants and sums", "known_error": "In our tests on crystals that r²SCAN makes metals without moments, the entropy at 298 K was typically 2% from the measured one and at worst 13% too low (13 crystals), the highest optical frequency at Γ, without any longitudinal shift, typically 4% and at worst 14% (14), and the zone's boundary wasn't tested."}, "notes": ["The force constants are from frozen waves at 12 distinct wavevectors, on a superlattice that is at least 10 Å across.", "The electrons are smeared by 0.15 eV, which weakens any anomaly that comes from the Fermi surface.", "The sums over the modes are given whether or not the crystal survives to each temperature, and leave out anharmonicity, thermal expansion and the electrons' part.", "The k-points can move a metal's low modes far: in our tests a denser mesh raised one by half in one metal, and made a large imaginary one real in another.", "An instability that the Fermi surface causes between the calculated wavevectors could be missed, as could a weak one to a uniform strain.", "The Debye temperature is that of a Debye spectrum with the same mean frequency, and can lie far from the usual one, which rests on the sound waves.", "The dispersion's lines are in the reciprocal axes of the conventional cell, and run from Γ up to the wave that doubles the primitive cell. A point with * is interpolated, which is least sure for the lowest branches, and can make a real mode imaginary.", "Wavevectors q are in the reciprocal axes of the conventional cell."], "values": {"has_imaginary_modes": false, "highest_frequency_cm-1": 265, "optical_frequencies_at_gamma_cm-1": [101, 108, 133, 140, 141, 156, 190, 198, 205, 205, 232, 233, 254, 259, 265], "frequencies_at_zone_boundary_cm-1": {"q = (0, 0, 1)": [72, 76, 94, 96, 101, 106, 120, 130, 147, 198, 203, 210, 218, 234, 236, 251, 260, 262], "q = (0, 1/2, 1/2)": [87, 92, 94, 104, 155, 160, 166, 168, 172, 178, 179, 182, 193, 196, 213, 224, 253, 263], "q = (1/2, 0, 1/2)": [92, 92, 94, 100, 106, 128, 137, 141, 146, 192, 200, 203, 203, 235, 235, 251, 255, 258], "q = (1/2, 1/2, 0)": [115, 117, 117, 120, 156, 159, 161, 162, 169, 179, 180, 183, 190, 193, 212, 212, 251, 257]}, "dispersion_cm-1": {"(ζ, 0, 0)": {"ζ = 0": [0, 0, 0, 101, 108, 133, 140, 141, 156, 190, 198, 205, 205, 232, 233, 254, 259, 265], "ζ = 1/4*": [58, 81, 102, 106, 109, 112, 114, 148, 157, 180, 180, 209, 218, 234, 235, 252, 256, 259], "ζ = 1/2": [92, 96, 99, 104, 110, 118, 120, 155, 174, 176, 185, 209, 210, 235, 235, 253, 255, 257], "ζ = 3/4*": [78, 78, 82, 83, 107, 126, 135, 153, 156, 178, 181, 208, 213, 233, 235, 256, 257, 259], "ζ = 1": [72, 76, 94, 96, 101, 106, 120, 130, 147, 198, 203, 210, 218, 234, 236, 251, 260, 262]}, "(0, ζ, 0)": {"ζ = 0": [0, 0, 0, 101, 108, 133, 140, 141, 156, 190, 198, 205, 205, 232, 233, 254, 259, 265], "ζ = 1/4*": [40, 41, 95, 124, 124, 130, 139, 142, 155, 193, 200, 207, 208, 216, 221, 234, 254, 265], "ζ = 1/2": [72, 73, 119, 131, 133, 146, 166, 170, 173, 174, 186, 188, 197, 203, 213, 214, 254, 263], "ζ = 3/4*": [89, 90, 107, 107, 108, 123, 125, 144, 153, 198, 203, 208, 216, 219, 221, 235, 252, 261], "ζ = 1": [72, 76, 94, 96, 101, 106, 120, 130, 147, 198, 203, 210, 218, 234, 236, 251, 260, 262]}, "(0, 0, ζ)": {"ζ = 0": [0, 0, 0, 101, 108, 133, 140, 141, 156, 190, 198, 205, 205, 232, 233, 254, 259, 265], "ζ = 1/4*": [20, 29, 39, 100, 108, 122, 132, 151, 167, 178, 197, 206, 215, 233, 233, 254, 259, 265], "ζ = 1/2": [40, 57, 74, 95, 107, 109, 118, 154, 172, 177, 194, 211, 221, 233, 234, 254, 261, 263], "ζ = 3/4*": [58, 82, 86, 100, 100, 106, 109, 135, 165, 186, 204, 209, 220, 234, 236, 252, 261, 262], "ζ = 1": [72, 76, 94, 96, 101, 106, 120, 130, 147, 198, 203, 210, 218, 234, 236, 251, 260, 262]}}, "density_of_states": {"bin_width_cm-1": 20, "percent_of_modes": [0, 0, 1, 2, 6, 14, 10, 10, 8, 11, 16, 7, 11, 2]}, "mean_frequency_cm-1": 170, "mean_frequency_by_element_cm-1": {"Sc": 179, "As": 180, "Se": 153}, "debye_temperature_of_the_mean_frequency_K": 327, "widest_gap_cm-1": 0, "zero_point_energy_meV_per_atom": 31.7, "vibrational_free_energy_meV_per_atom": {"50 K": 31, "100 K": 28, "200 K": 11, "298 K": -18, "600 K": -147, "1000 K": -379}, "vibrational_entropy_J_per_K_mol_atoms": {"50 K": 2.4, "100 K": 9.8, "200 K": 23.1, "298 K": 32.2, "600 K": 49.0, "1000 K": 61.7}, "isochoric_heat_capacity_J_per_K_mol_atoms": {"50 K": 6.1, "100 K": 15.5, "200 K": 21.8, "298 K": 23.5, "600 K": 24.6, "1000 K": 24.8}, "isochoric_specific_heat_at_298_K_J_per_g_K": 0.383, "mean_on_site_force_constant_N_per_m": {"Sc": 92, "As": 164, "Se": 119}, "rms_displacement_along_one_axis_at_298_K_Å": {"Sc": 0.09, "As": 0.076, "Se": 0.079}, "rms_displacement_along_one_axis_at_0_K_Å": {"Sc": 0.049, "As": 0.039, "Se": 0.04}, "rms_displacement_by_axis_at_298_K_Å": {"Sc": {"a": 0.091, "b": 0.09, "c": 0.089}, "As": {"a": 0.075, "b": 0.076, "c": 0.078}, "Se": {"a": 0.08, "b": 0.077, "c": 0.079}}}, "structure": {"cell": {"a": 3.866, "b": 5.447, "c": 11.658}, "sites": [["Sc", "2a", 0, 0, 0], ["Sc", "4i", 0, 0, 0.3431], ["As", "2d", 0.5, 0, 0.5], ["Se", "4j", 0.5, 0, 0.1691]], "relaxed_in": "r²SCAN", "starting_structure": "a calculated one from the Alexandria database"}, "ground_state": {"method": "r²SCAN", "program": "dft", "energy_above_hull_meV_per_atom": 6, "magnetic_order": "none"}, "notes_on_the_results": {"notes": ["The zone's boundary is listed only where a wave doubles the cell. The softest mode there has 37% of its kinetic energy on Sc, 35% on As and 29% on Se, and moves the atoms mostly along b.", "The spectrum has no gap wider than 6 cm⁻¹."]}, "run_times": {"this_property": ["r²SCAN single point (6 atoms, 1,024 k-points): 22 s on 4 vCPUs (Intel Xeon).", "r²SCAN single point, 64 runs: from 31 s (6 atoms, 1,024 k-points) to 5.3 min (24 atoms, 256 k-points) on 16 vCPUs, summing to 2.3 h.", "phonopy, phonon spectrum and thermal properties from given force constants (6 atoms): 2 s on 4 vCPUs (AMD EPYC).", "phonopy, phonon density of states from given force constants (6 atoms): 2 s on 4 vCPUs (AMD EPYC).", "phonopy, phonon dispersion from given force constants (6 atoms): 1 s on 4 vCPUs (AMD EPYC).", "Together these used 37 vCPU-hours."]}}